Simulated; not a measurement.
{"formula": "Hf2MnSi2", "space_group": "P4/mbm", "property": "magnetic moments under pressure", "method": {"name": "r²SCAN, from cells of slightly less and more volume with the shape and atoms relaxed, at 0 K", "program": "dft", "known_error": "In our tests of r²SCAN on three strongly magnetic metals, the net moment's fall with pressure was within 12% of the measured one in two of them, but three times too small in YFe₂, and in 29 crystals whose d ln m/d ln V was 1 or more, another meta-GGA found no magnetic order in half, and typically differed by a factor of two in the rest."}, "notes": ["The values leave out spin–orbit coupling.", "The remaining notes are on the crystal's structure and ground state.", "r²SCAN can give a metal moments that are too large, or that the real one lacks, and can choose the wrong order."], "caution": "The crystal's structure or ground state is in some doubt; see the notes after the results.", "structure": {"cell": {"a": 6.491, "c": 3.879}, "sites": [["Hf", "4g", 0.1741, 0.6741, 0], ["Mn", "2b", 0, 0, 0.5], ["Si", "4h", 0.3706, 0.8706, 0.5]], "relaxed_in": "r²SCAN", "starting_structure": "a calculated one from the Alexandria database"}, "values": {"log_moment_slope_with_log_volume": 1.43, "hydrostatic_bulk_modulus_GPa": 138}, "ground_state": {"method": "r²SCAN", "program": "dft", "energy_above_hull_meV_per_atom": 53, "magnetic_order": "ferromagnetic"}, "notes_on_the_results": {"notes": ["With 2% less and more volume (steps of 0.02 in ln V), and the shape and atoms relaxed, in the same magnetic order, the pressure changes by +2.88 and −2.65 GPa, which is a bulk modulus of 138 GPa. Each 1% of volume changes a by 0.40% and c by 0.20%.", "The integral of the spin density's size, which is 0.84 μB per atom, changes by −2.93% when squeezed and by +2.78% when stretched, so d ln m/d ln V is 1.43. The net moment changes by −0.064 and +0.061 μB per formula unit.", "The remaining notes are on the crystal's structure and ground state.", "Another structure of this formula, one from OQMD in space group C2/m, lies 12 meV per atom below the crystal."]}, "run_times": {"this_property": ["r²SCAN relaxation in a fixed cell, 5 runs (10 atoms, 512 k-points, spin-polarised): from 21 s (2 steps) to 51 s (1 step) on 16 vCPUs (Intel Xeon), summing to 2.4 min."]}}